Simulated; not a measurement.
{"step": "AlI3* → AlI2* + I*", "covered_by": "Br*, 10 in the cell, or 7.2 a nm²", "face": "Al₃Ta(110)", "about": "Part of a network of reactions for the thermal atomic layer deposition of Al3Ta on itself. The slab was cut from the crystal at rev-vdW-DF2's lattice (a = 3.846, c = 8.550 Å), and is 8.1 Å thick, with its lowest 57% of atoms held and Al outermost. In rev-vdW-DF2 it had the lowest surface energy of 23 endings of 9 low-index faces that aren't polar, each in its smallest cell, at chemical potentials midway between those of the film's equilibria with its two neighbouring solids. In rev-vdW-DF2's tests of this slab with Cl, CO and an adatom, a finer k-mesh than the energies' moved an energy of adsorption by up to 0.01 eV (0.7%), a wider cell (where the site was the same) by 0.01 eV (0.6%), and more held layers by 0.04 eV (2.3%), where the percentages are of those energies' mean size.", "method": "Plane-wave PAW DFT in our DFT code. rev-vdW-DF2 made the structures and vibrations, from starts that learned potentials proposed, and r²SCAN+rVV10, optB88-vdW and RPBE are single points on those structures. optB88-vdW is close kin to rev-vdW-DF2, so their agreement shows little. RPBE has no dispersion, so it binds large fragments too weakly, to the slab and to each other. A star marks what is adsorbed. Energies are electronic, with no zero-point energy unless they say so. PET-MAD ran with D3 dispersion. The slab is Al66Ta18, with its lowest 48 atoms held, in a cell of 1.40 nm² by 27.5 Å, with a dipole correction. Its k-mesh is 2×2 shifted for structures and 3×3 for energies, which are extrapolated from a Gaussian smearing of 0.2 eV. Each energy had a search for lower electronic states. rev-vdW-DF2's also tested for a magnet, and the other methods have spin only where it found one. In a bond or a structure the slab's atoms are marked (s) and the layer's (l), and z is from the slab's highest atom under the layer alone. Atoms count as bonded within 1.22 times the sum of their covalent radii plus 0.1 Å, and hollows of different stacking aren't told apart. Wavenumbers are with the slab held still, so by the reduced mass the stretch of a bond to one of its atoms is too low, by up to about half where that atom is much the lighter. The layer is held still too, so the stretch of a heavy atom's bond to one of its light atoms can be several times too low. The layer's copies are spectators, and whatever the equation names is added to them. Every structure has that same count, which stay whole on the slab but are arranged anew, and its energy is taken against the layer alone, as its own search arranged it, which needn't be the lowest way. What is added can squeeze the spectators into the rest of a small cell, which can cost more than on a wide face at this coverage. Only a metal atom that is added, bare or in a complex, may bond to spectators, and not if one of its ligands is their like. Any other bond to one counts as another species, and so as another step. Whether such a layer would form, or last at a process's temperature, isn't tested here. Each reactant and product is at its lowest found, in a cell of its own with the whole layer. But AlI3* was sought by landing the free molecule, so a lower form may lie behind a barrier. A path may pass through such a form, and the values still count from the given one.", "the_layer_alone_in_rev-vdW-DF2": {"copies_by_their_bonds": {"Br to 2 Al": 8, "Br to 2 Al and 1 Ta": 1, "Br to 1 Al": 1}, "it_rebuilds_the_face": "It moves atoms of the slab by up to about 1.6 Å."}, "search": "The learned potential PET-MAD began 18 scans and 40 guesses with the bonds half made, tried tops in 64 further arrangements of the spectators, and refined the lowest. Another search began from a low pose of AlI3* that DFT had relaxed. DFT tried only the lowest few paths, and a lower one may exist. Moves between sites, of the spectators too, are taken to be faster than the step.", "known_errors": ["Against 15 barriers of small molecules on Ru, Rh, Ir and NiAl, derived from measurements (three are those of functionals that match molecular beams, one of them RPBE), the mean absolute error was 0.41 eV (46% of the mean size) in rev-vdW-DF2, 0.50 (55%) in r²SCAN+rVV10, 0.35 (39%) in optB88-vdW and 0.16 (18%) in RPBE. On average rev-vdW-DF2 put the 7 from the gas 0.56 eV (77%) too low, the 5 splittings on the surface 0.29 eV (31%) too low and the 3 recombinations 0.28 eV (22%) too high. In rev-vdW-DF2, 29 differences between them of over 0.2 eV (0.87 on average) were 58% off, and 86% had the right sign. So rev-vdW-DF2 missed our pass mark (0.2 eV and 25%, with differences under 50% off and 85% right in sign). RPBE met it. Trends between faces are barely tested. No measured case had a halogen, a precursor or a large ligand, or was on Mo or a silicide.", "In all 26 whole reactions that were checked against tabulated enthalpies (of metal halides, carbonyls and RuO₄), all four methods put the way from the gaseous precursor to the film too far uphill, by a mean 1.6 to 1.9 eV a molecule (47% to 57% of the mean size). Their spread doesn't show this error, and how it's shared among the steps is unknown.", "That check is of clean faces. Among spectators only two values were checked, water's binding among O on Ru and CO's barrier to burning among O on Rh (with 0.44 of a layer, against the measured 0.5), and the mean absolute error was 0.18 eV (20% of the mean size) in rev-vdW-DF2, 0.33 (37%) in r²SCAN+rVV10, 0.18 (21%) in optB88-vdW and 0.27 (30%) in RPBE. These are too few for a pass.", "A lower arrangement may exist. A fragment that is no step's reactant has seldom had such a start.", "Of 161 random states and tops on covered faces, a search twice as long from another seed found one lower by over 0.1 eV for 29 (18%), by 1.12 eV at most, and only a higher one for 25. It found one for 1 of the 2 that had none.", "In 14 random cases with no spin in the narrower cells, VASP's r²SCAN+rVV10 gave the saddles' heights over their two ends within 0.008 eV of this program's on average (1.0% of their mean size), and 0.04 eV at worst."], "outcome": "The top is a saddle that was converged on DFT's forces, with a negative curvature along its mode. DFT relaxations from its two sides gave the structures before and after it. Those could stop at 0.05 eV/Å, so either may be a shelf and no true minimum.", "top_above_the_reactants_eV": {"covered": {"rev-vdW-DF2": 0.82, "r²SCAN+rVV10": 0.93, "optB88-vdW": 0.83, "RPBE": 0.98, "range": "0.16 eV, 18% of their mean size (0.11 eV without RPBE)"}, "clean": {"rev-vdW-DF2": 0.33, "r²SCAN+rVV10": 0.35, "optB88-vdW": 0.28, "RPBE": 0.24}}, "top_above_the_free_molecule_eV": {"covered": {"r²SCAN+rVV10": -0.45, "optB88-vdW": -0.57, "RPBE": 0.85, "signs": "differ, but only by RPBE's"}, "clean": {"rev-vdW-DF2": -2.33, "r²SCAN+rVV10": -2.39, "optB88-vdW": -2.32, "RPBE": -1.33}}, "rise_of_the_top_from_the_clean_face_eV": {"rev-vdW-DF2": 1.89, "r²SCAN+rVV10": 1.94, "optB88-vdW": 1.75, "RPBE": 2.18, "range": "0.43 eV, 22% of their mean size (0.19 eV without RPBE)", "signs": "agree"}, "rates": {"about": "By transition-state theory, at kT/h over the highest in free energy of the top and the two sides, with no tunnelling, diffusion or count of equivalent paths. Where two fragments meet, a constant is per site, and is to be multiplied by both coverages. The adsorbate's atoms vibrate harmonically on a rigid slab, with imaginary modes and those under 50 cm⁻¹ raised to that, which understates the entropy of what is loosely bound. They leave out the layer's own vibrations and the entropy of its arrangements. The products apart have no energy here, so no rise to them is counted.", "°C": [200, 300, 400], "forward": {"rev-vdW-DF2_zero_point_change_to_the_top_eV": -0.01, "rev-vdW-DF2_prefactor_over_the_top_at_300_°C_per_s": "2.3e+12", "log10_rate_constant_per_s": {"rev-vdW-DF2": [3.8, 5.3, 6.3], "r²SCAN+rVV10": [2.6, 4.3, 5.5], "optB88-vdW": [3.6, 5.2, 6.2], "RPBE": [2.0, 3.8, 5.1], "range": [1.8, 1.5, 1.2], "range_without_RPBE": [1.2, 1.0, 0.8]}}, "from_the_gas": {"about": "Of an ideal gas that is trapped at every collision, and then either leaves or takes this step, on 15 sites a nm². It assumes a free way to where the path begins, which may be a ready hole in the layer, so the real chance may be orders of magnitude lower.", "collisions_per_site_and_s_at_10_Pa": [4000.0, 3600.0, 3400.0], "log10_chance_per_collision_if_the_way_in_is_free": {"rev-vdW-DF2": [-1.1, -1.7, -2.1], "r²SCAN+rVV10": [-1.0, -1.6, -2.0], "optB88-vdW": [-0.2, -0.6, -1.1], "RPBE": [-14.8, -13.0, -11.7], "range": [14.6, 12.4, 10.6], "range_without_RPBE": [0.9, 1.1, 1.0]}}}, "in_rev-vdW-DF2": {"apart": {"AlI3*": "I to 1 Al; Al to a spectator's Br"}, "along_the_path": {"before": {"eV_against_the_top_on_the_structures_mesh": -0.81, "parting_Al1–I3_Å": 2.62, "bonded": "I to 1 Al; Al to a spectator's Br"}, "top": {"eV_against_the_top_on_the_structures_mesh": 0.0, "parting_Al1–I3_Å": 3.04, "bonded": "I to 1 Al; Al to a spectator's Br (×2)"}, "after": {"eV_against_the_top_on_the_structures_mesh": -0.33, "parting_Al1–I3_Å": 4.42, "bonded": "I to 2 Al; Al to a spectator's Br (×2)"}}, "at_the_top": {"bonds_to_the_slab_Å": {"I3–Al(s)": [2.66]}, "own_bonds_Å": {"Al1–I2": 2.52, "Al1–I3": 3.04, "Al1–I4": 2.54}, "bader_charge_e": 0.07, "bader_charges_e": {"Al1": 2.03, "I2": -0.66, "I3": -0.64, "I4": -0.66}, "work_function_eV": {"the_layer_alone": 4.75, "with_it": 5.27}, "wavenumbers_cm-1": "12i 25 34 43 48 57 79 89 115 176 294 354", "to_the_nearest_spectators_Å": ["Al1–Br(l) 2.45", "Al1–Br(l) 2.85", "I3–Br(l) 3.75"], "structure_Å": "Al1 0.00 0.00 3.08; I2 1.26 -0.50 5.20; I3 2.42 -1.27 1.76; I4 -2.02 1.34 3.84; Al(s) 1.98 -1.54 -0.86; Br(l) -1.15 -1.69 1.73; Br(l) 0.99 2.23 1.59; Br(l) 6.12 -1.25 1.17"}}, "notes": ["AlI3* is bound differently on the clean face (Al to 4 Al and 1 Ta; I to 2 Al; I to 1 Al (×2)), so the two faces' values are of unlike states.", "The two faces' tops are bound in unlike ways, so their difference includes a change of path."], "doubts": ["The barrier to getting through the layer from the gas has no estimate here, and may be what limits this step.", "Some of these results are doubtful; see the notes after them."], "notes_on_the_results": {"doubts": ["AlI3*, with the layer, moves an atom of the slab by about 1.41 Å, so it doesn't simply lie on the face as that was cut.", "In rev-vdW-DF2 1 of 5 starts of AlI3* didn't stay as they were. The lowest of those bonded to a spectator, or changed or pushed off one, 0.75 eV above the given state.", "The top, with the layer, moves an atom of the slab by about 1.43 Å, so it doesn't simply lie on the face as that was cut.", "The top is taken against the reactant's rearranged layer too."]}, "run_times": ["a search for a fragment's layers with the learned potential PET-MAD (100 atoms): 2,437 s on 16 vCPUs (AMD EPYC).", "anneals by molecular dynamics, and relaxations with a learned potential, and not DFT (94 atoms): 85 s on one shared H100.", "relaxations with a learned potential, and not DFT (94 atoms): 1 s on one shared H100.", "rev-vdW-DF2 relaxation of a slab in our DFT code, 5 runs (94 atoms): 61 to 131 s each on 16 vCPUs (AMD EPYC).", "rev-vdW-DF2 single point on a slab in our DFT code, with a search for lower electronic states, 6 runs (94 to 98 atoms): 24 to 289 s each on 16 vCPUs (AMD EPYC).", "a search for a fragment's poses with the learned potential PET-MAD (88 atoms): 657 s on 16 vCPUs (AMD EPYC).", "a search for a step's saddles with the learned potential PET-MAD, 3 runs (88 to 98 atoms): 985 to 2,280 s each on 16 vCPUs (AMD EPYC, Intel Xeon).", "a search for a fragment's poses among spectators with the learned potential PET-MAD (98 atoms): 804 s on 16 vCPUs (AMD EPYC).", "rev-vdW-DF2 search for a saddle and its ends in our DFT code, with the learned potential PET-MAD choosing the steps, 2 runs (98 atoms): 531 to 2,329 s each on 16 vCPUs (AMD EPYC).", "r²SCAN+rVV10 single point on a slab in our DFT code, with a search for lower electronic states, 3 runs (94 to 98 atoms): 124 to 236 s each on 16 vCPUs (AMD EPYC, Intel Xeon).", "optB88-vdW single point on a slab in our DFT code, with a search for lower electronic states, 3 runs (94 to 98 atoms): 54 to 83 s each on 16 vCPUs (AMD EPYC, Intel Xeon).", "RPBE single point on a slab in our DFT code, with a search for lower electronic states, 3 runs (94 to 98 atoms): 52 to 123 s each on 16 vCPUs (AMD EPYC, Intel Xeon).", "rev-vdW-DF2 force constants of an adsorbate by finite differences in our DFT code (98 atoms): 330 s on 16 vCPUs (AMD EPYC)."]}